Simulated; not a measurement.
{"formula": "C8H22Al2F2N2O8P2", "space_group": "P-1", "property": "point defect", "of": {"defect": "H vacancy", "site_is_one_of": [["H", "2i", 0.1058, 0.7023, 0.7986], ["H", "2i", -0.0358, 0.1468, 0.4624], ["H", "2i", 0.138, 0.5941, 0.0589], ["H", "2i", 0.1743, 0.2183, 0.5413], ["H", "2i", 0.1958, 0.5169, 0.5449], ["H", "2i", 0.2181, 0.413, 0.929], ["H", "2i", 0.2311, 0.4499, 0.3107], ["H", "2i", 0.2403, 0.2967, 0.1816], ["H", "2i", 0.2342, 0.3872, 0.7258], ["H", "2i", 0.3195, 0.1374, 0.4186], ["H", "2i", 0.3756, 0.5698, 0.6505]]}, "method": {"name": "r²SCAN+rVV10 supercell at one k-point, searched from several starting structures in PBEsol, corrected for its size, and set against HSE06's band edges", "program": "VASP 6.6.1, with our DFT code for the band edges and the permittivity, and pydefect 0.10.1 for the correction"}, "notes": ["Only the nearest neighbours are listed, so longer bonds may be left out.", "The remaining notes are on the crystal's structure and ground state.", "The gap in r²SCAN+rVV10 is typically 20 to 30% too narrow, by our tests."], "caution": "Some of these results are doubtful; see the notes after them.", "structure": {"cell": {"a": 4.975, "b": 9.104, "c": 10.513, "alpha": 64.81, "beta": 85.12, "gamma": 77.54}, "sites": [["N", "2i", 0.0476, 0.3635, 0.1926], ["H", "2i", 0.1058, 0.7023, 0.7986], ["H", "2i", -0.0358, 0.1468, 0.4624], ["H", "2i", 0.138, 0.5941, 0.0589], ["H", "2i", 0.1743, 0.2183, 0.5413], ["H", "2i", 0.1958, 0.5169, 0.5449], ["H", "2i", 0.2181, 0.413, 0.929], ["H", "2i", 0.2311, 0.4499, 0.3107], ["H", "2i", 0.2403, 0.2967, 0.1816], ["H", "2i", 0.2342, 0.3872, 0.7258], ["H", "2i", 0.3195, 0.1374, 0.4186], ["H", "2i", 0.3756, 0.5698, 0.6505], ["Al", "2i", 0.2938, 0.8835, 0.1769], ["C", "2i", 0.0114, 0.48, 0.9363], ["C", "2i", 0.0644, 0.3831, 0.3269], ["C", "2i", 0.1362, 0.2105, 0.4441], ["C", "2i", 0.2013, 0.5156, 0.6486], ["P", "2i", 0.2981, 0.8983, 0.8746], ["O", "2i", 0.0186, 0.0513, 0.1413], ["O", "2i", 0.3701, 0.8353, 0.032], ["O", "2i", 0.4031, 0.7628, 0.8262], ["O", "2i", 0.4202, 0.0545, 0.7903], ["F", "2i", 0.23, 0.715, 0.3131]], "relaxed_in": "r²SCAN+rVV10", "starting_structure": "a measured one from the Crystallography Open Database"}, "values": {"stable_charges": null, "transition_levels": null, "formation_energy_with_fermi_level_at_valence_band_top_eV": null, "formation_energy_with_fermi_level_in_mid_gap_eV": null}, "ground_state": {"method": "r²SCAN+rVV10", "program": "our DFT code", "energy_above_hull_meV_per_atom": 66, "magnetic_order": "none"}, "notes_on_the_results": {"notes": ["Charges from +3 to −1 were calculated, in a supercell of 92 atoms whose images lie 9.4 Å apart. There, at one mean-value k-point, away from Γ, VASP relaxed 13 defect structures with PBEsol, and then, with r²SCAN+rVV10, the best at each charge that the defect held. A relaxation stops, often at its first step in the second functional, once it is predicted to gain under 4 meV more in the first or 8 meV in the second, and that gain is counted. One that runs out of steps may have up to 50 meV left. The size correction (after Kumagai and Oba) uses a static permittivity of 3.3 to 4.5 by axis. Of the eleven sites that H has, only three were calculated.", "The band edges are HSE06's, by our DFT code, 7.7 eV apart. Aligned by the mean electrostatic potential, HSE06's valence-band top lies 0.80 eV below r²SCAN+rVV10's, and its conduction-band bottom 0.43 eV above r²SCAN+rVV10's, whose gap is 6.43 eV with the supercell's settings. Unless it is said below, a deep level stays put while those edges move, so its depth changes by that edge's shift.", "The defect's levels aren't settled, since at a charge of +3, +1 and −1 a run didn't finish or didn't settle.", "The study goes on without counting those runs of the defect, so none of the numbers below is settled. That leaves no calculated state at a charge of +3, though one there may be stable. It may lie far lower, so any formation energy below may be far too high, and any charge beyond those that were calculated is a guess. As the Fermi level rises through the gap, the defect's charge goes from +1 to 0, then −1. (+1/0) lies 1.63 eV above the valence-band top and 6.03 eV below the conduction-band bottom. (0/−1) lies 4.46 eV above the valence-band top and 3.20 eV below the conduction-band bottom.", "At a charge of +1, one H atom nearby moves 2.2 Å away from the site, and then has 1 C at 1.09 Å, while 4 other H atoms move 1.1 to 1.8 Å, and one C and one N have formed a bond of 1.48 Å. At a charge of 0, with one unpaired electron and 79% of the atoms' spin on one C, its nearest C (at first 1.09 Å away) moves about 0.05 Å inwards. At a charge of −1, one H atom nearby moves 1.5 Å, to lie between two empty sites, and then has 1 C at 1.09 Å, while 4 other H atoms move 0.8 to 1.5 Å.", "Formation energy, not settled: 1.89 eV with the Fermi level in mid-gap (0.26 eV at the valence-band top and −1.31 eV at the conduction-band bottom), with a chemical potential, counted from the element at 0 K, of −0.32 eV for H, in equilibrium with elemental C and solid CH₄ from the Materials Project. By these energies the crystal can't form from F₂, H₂, N₂ and O₂ at 1000 K and 1 bar (−1.09 eV for F, −0.71 eV for H, −1.03 eV for N and −1.10 eV for O), so, of the growths that its competing phases allow, the one that needs the least of those gases is taken, whether or not it is the best. Where the energy is below zero, the defect would form until it had moved the Fermi level. These energies put the crystal 66 meV per atom above its competing phases of other formulas, so it is taken as level with them, which narrows the chemical potentials' range or fixes them.", "At a charge of −1 the defect can capture a hole from the valence-band top, which frees 4.46 eV. Its luminescence isn't settled, since its levels aren't, so these numbers are only for information. The atoms then move, by 9.4 amu^½ Å in mass-weighted distance, and give 2.24 eV to phonons, so the emission peaks at 2.21 eV. Of that relaxation, 0.31 eV is the correction for the cell's size, mostly for the ions' polarisation beyond it. The motion and its forces are only those within the cell. By the forces that set off that motion, the phonons' mean energy is 62 meV, and so the Huang–Rhys factor is 36. That makes the band 0.88 eV wide at half its height in the cold, and 0.96 eV at 300 K. The two states' parabolas cross 0.55 eV up, which is the classical barrier to capture without light. Any error in HSE06's gap passes into these energies.", "At a charge of +3, +1 and −1 at least one starting structure didn't settle, or rearranged the whole cell, and is left out. It didn't settle on every site, so a lower one may have been missed.", "The remaining notes are on the crystal's structure and ground state.", "Its volume ends 5% smaller than in the measured structure from which it began. The calculation leaves out thermal and zero-point expansion."], "on_the_method": {"known_error": "This sort of defect wasn't checked systematically, but donors' levels deeper than 0.1 eV were 0.4 eV from measured ones on average, and anion vacancies' 0.6 eV; formation energies were 0.5 eV off for Schottky and Frenkel pairs, nearly all in halides, and a like calculation of neutral oxygen vacancies was 0.8 eV off."}}, "run_times": {"this_property": ["Our DFT code, r²SCAN single point, 2 runs (46 atoms): 8 s (30 k-points) and 23 s (112 k-points) on 16 vCPUs (AMD EPYC).", "Our DFT code, r²SCAN single point with band energies, 2 runs (46 atoms, 30 k-points): 7 s (bands at 14 k-points) and 20 s (bands at 114 k-points) on 16 vCPUs (AMD EPYC).", "Our DFT code, HSE06 single point with band energies (46 atoms, 16 k-points, bands at 1 k-point): 2.6 min on 16 vCPUs (AMD EPYC).", "Our DFT code, r²SCAN single point with band energies (46 atoms, 54 k-points, bands at 4 k-points): 11 s on 16 vCPUs (AMD EPYC).", "Our DFT code, r²SCAN DFPT Γ-point phonons, permittivity and Born charges with their ground state (46 atoms, 30 k-points, further k-points of its own for the field's response): 97 s on 16 vCPUs (AMD EPYC).", "pydefect, finite-size charge corrections, 13 runs: 2 to 4 s each on 4 vCPUs, summing to 38 s.", "Its runs, timed or not, include those on the perfect crystal, and any on an element, but not those behind its hull of competing phases."]}}